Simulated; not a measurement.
{"formula": "KSbSe2", "space_group": "P2/c", "property": "relaxed structure and ground state", "method": {"name": "BLYP", "program": "dft", "in_general": "The crystal is relaxed with density functional theory in a plane-wave PAW code, using BLYP, a GGA functional, with spin. DFT starts from a learned potential's guess (PET-MAD or PET-OMat) where that lies near the starting structure, and from the starting structure too where the guess goes far. A few collinear magnetic orders are tried wherever a moment survives, and the relaxation keeps the starting symmetry unless such an order lowers it. All this is at 0 K, for perfectly ordered crystals, without zero-point energy, spin–orbit coupling, a Hubbard U or long-range dispersion forces."}, "structure": {"cell": {"a": 6.908, "b": 6.816, "c": 13.971, "beta": 113.84}, "sites": [["K", "4g", 0.1319, 0.2374, 0.1224], ["Sb", "4g", 0.4273, 0.307, 0.8785], ["Se", "4g", 0.2121, 0.2749, 0.642], ["Se", "4g", 0.3798, 0.3094, 0.3872]], "relaxed_in": "BLYP", "starting_structure": "a measured one from the Crystallography Open Database", "before_relaxation": {"space_group": "P-1", "cell": {"a": 6.445, "b": 6.45, "c": 12.481, "alpha": 99.25, "beta": 99.44, "gamma": 103.16}, "sites": [["K", "2i", 0.0637, 0.3241, 0.1536], ["K", "2i", 0.4159, 0.7264, 0.5868], ["Sb", "2i", 0.0792, 0.1955, 0.6512], ["Sb", "2i", 0.4912, 0.7759, 0.086], ["Se", "2i", 0.0631, 0.2142, 0.4057], ["Se", "2i", 0.1036, 0.2157, 0.8792], ["Se", "2i", 0.4758, 0.8173, 0.8646], ["Se", "2i", 0.4909, 0.2526, 0.6762]]}}, "values": {"volume_Å3_per_atom": 37.6, "density_g_per_cm3": 3.52, "formation_energy_eV_per_atom": -0.751, "band_gap_eV": 1.2, "least_direct_gap_eV": 1.31, "magnetic_order": "none"}, "measured": ["The calculation began from the structure of COD 7221206 (Zeitschrift für Naturforschung B 32, 1346, 1977)."], "notes_on_the_results": {"notes": ["Relaxed KSbSe₂: space group P2/c, 16 atoms in the primitive cell, 37.60 Å³ per atom, 3.52 g/cm³", "The crystal began in space group P-1 with 16 atoms in the primitive cell, and ended within 0.03 Å of this higher symmetry.", "Neighbours: K has 6 Se at 3.36 to 3.53 Å [KSe₆ octahedron, angles 73 to 105°]. Sb has 4 Se (2 at 2.63 to 2.64 and 2 at 2.99 to 3.03 Å, the nearest two 103° apart) [SbSe₄, with angles of 87, 96, 103 and 175°]. Se1 has 2 Sb at 2.63 and 3.03 Å (93° apart) and 3 K (1 at 3.36, 1 at 3.50 and 1 at 3.53 Å). Se2 has 2 Sb at 2.64 and 2.99 Å (93° apart) and 3 K (1 at 3.43, 1 at 3.46 and 1 at 3.52 Å).", "DFT ends in this structure from a learned potential's guess, which lay near the starting structure.", "Formation energy: −0.751 eV per atom, from bcc K (space group Im-3m), rhombohedral Sb (space group R-3m) and trigonal Se (space group P3_121).", "Magnetism: no moments survive from a start with parallel spins.", "Band gap (BLYP): 1.20 eV, indirect, from the zone-boundary point k = (0, 0.5, 0) to the zone-boundary point k = (0.5, 0.5, 0). The least direct gap is 1.31 eV, at the zone-boundary point k = (0.5, 0.5, 0). Here k is in the reciprocal axes of the conventional cell."]}, "run_times": {"this_calculation": ["BLYP single point (16 atoms, 24 k-points, spin-polarised): 17 s on 4 vCPUs (AMD EPYC).", "BLYP relaxation, 3 runs (16 atoms): from 7 s (16 k-points, 5 steps) to 19 s (24 k-points, 11 steps) on 16 vCPUs, summing to 36 s.", "BLYP single point with band energies (16 atoms, 16 k-points, bands at 95 k-points): 20 s on 16 vCPUs (Intel Xeon).", "BLYP single point with band energies (16 atoms, 16 k-points, bands at 30 k-points): 14 s on 4 vCPUs (AMD EPYC).", "Together these used 17 vCPU-minutes."]}}